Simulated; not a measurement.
{"material": "amorphous Ti₈₀Zn₂₀ oxide", "family": "optical oxide films and glasses", "design": {"base": "Ti", "second": "Zn", "second_percent": 20, "third": null, "third_percent": 0, "fourth": null, "fourth_percent": 0}, "nominal_atomic_percent": {"O": 64.29, "Ti": 28.57, "Zn": 7.14}, "method": "One cell of this glass, which learned potentials quenched from the melt and DFT then relaxed. One cell's values scatter about the glass's. Springs kept the hot anions from pairing. So fast a quench leaves more disorder than a real glass has, and the composition may really crystallise or unmix. VASP then calculated the cells in r²SCAN+rVV10 at one k-point, without spin. A cell counts as relaxed if no force is over 0.15 eV/Å. A learned potential proposes how the ions follow a strain or a field, and directions in which it slides are pinned. That can leave one cell's modulus a fifth too high. The moduli are Voigt's averages, an upper bound. Neighbours are counted within 1.32 times the cation's usual distance to its three nearest anions, and their means are over the cations. The mean bond length averages each kind of bond's median. The formation energy is from the elements' crystals and molecules, whose runs had their own cutoff and k-meshes, with no correction. The electrons' responses are plain r²SCAN's. The spectrum is of independent electrons on a finer mesh, with the empty bands raised by HSE06's shift. Tauc's line is fitted where α is 30,000 to 200,000 per cm, and no gap is given where it ends well below the cells' lowest transitions. The index is at 633 nm, from ε∞ in a finite field, with that spectrum's dispersion.", "check_against_measurements": {"summary": "Against measurements on dense films and bulk glasses of oxides and oxynitrides, this method's mean error, and its root-mean-square error in a change, were: density 1% low and 5% (45 cases); Young's modulus 18% low and 21% (29 cases); index 1% high and 3% (34 cases); dielectric constant κ 3% low and 37% (76 cases); Tauc gap 13% low and 23% (31 cases, and 1 with no value). Over amorphous materials of all sorts, they were 1% high and 2% for 50 bond lengths, and 1% high and 13% for 53 coordination numbers. No formation energy or thermal conductivity was compared.", "properties": {"density": {"bar": "met", "least_change_taken_as_resolved": "12%"}, "Young's modulus": {"bar": "missed, with an error in a change of 21% (23% among films), against a bar of 11% and 64% for predicting no change", "least_change_taken_as_resolved": "26%"}, "refractive index": {"bar": "missed, with an error in a change of 4.1% among films, against a bar of 3.5% and 19% for predicting no change", "least_change_taken_as_resolved": "7%"}, "dielectric constant κ": {"bar": "missed, with an error in a change of 37% (45% among films), against a bar of 15% and 90% for predicting no change", "least_change_taken_as_resolved": "57%"}, "Tauc gap": {"bar": "missed, with an error in a change of 23%, against a bar of 9% and 39% for predicting no change", "least_change_taken_as_resolved": "26%"}, "mean bond length": {"bar": "missed, with an error in a change of 2.7% among films, against a bar of 2% and 22% for predicting no change", "least_change_taken_as_resolved": "4%"}, "mean coordination number": {"bar": "missed, with an error in a change of 13% (15% among films), against a bar of 10% and 69% for predicting no change", "least_change_taken_as_resolved": "17%"}}}, "atoms_in_the_cell": {"O": 63, "Ti": 28, "Zn": 7}, "density_g_per_cm3": 4.157, "youngs_modulus_gpa": 114.09, "mean_coordination": 5.343, "mean_bond_length_angstrom": 1.944, "formation_energy_ev_per_atom": -3.062, "bulk_modulus_gpa": 113.494, "shear_modulus_gpa": 42.812, "failures": [], "structure_from_the_learned_potential": {"cubic_cell_side_angstrom": 10.38, "positions_angstrom": {"O": [[1.373, 2.55, 1.718], [3.24, 9.812, 2.579], [5.421, 6.79, 3.818], [9.079, 1.625, 3.085], [3.713, 1.461, 8.699], [0.372, 7.068, 2.483], [1.426, 4.256, 7.354], [3.95, 9.372, 9.254], [5.26, 0.654, 0.557], [3.828, 4.473, 8.037], [6.682, 9.166, 9.297], [6.385, 1.772, 2.365], [4.854, 3.787, 4.448], [0.662, 9.871, 2.416], [2.619, 6.626, 3.57], [2.466, 10.243, 6.916], [8.7, 0.574, 7.542], [4.415, 5.063, 1.933], [9.562, 9.945, 4.906], [3.661, 1.993, 2.252], [9.013, 7.841, 7.229], [6.828, 6.498, 1.435], [9.951, 2.822, 5.694], [1.842, 1.384, 4.1], [1.066, 1.62, 8.403], [6.299, 9.7, 3.572], [2.224, 7.848, 1.048], [8.138, 6.885, 3.678], [4.659, 0.991, 4.304], [3.678, 7.5, 7.568], [6.255, 3.474, 6.968], [7.501, 3.998, 3.799], [0.184, 5.432, 5.09], [9.134, 0.317, 10.183], [9.7, 2.884, 10.312], [1.816, 5.101, 1.48], [5.285, 8.688, 1.651], [1.363, 7.126, 6.8], [9.684, 5.551, 0.485], [6.292, 6.843, 7.141], [8.288, 5.15, 6.118], [3.362, 2.663, 6.214], [0.943, 9.115, 8.591], [4.388, 8.953, 5.542], [1.71, 8.786, 4.67], [7.05, 9.039, 5.849], [4.867, 3.501, 0.241], [9.637, 5.528, 8.258], [1.602, 6.409, 9.217], [7.38, 3.855, 0.633], [2.409, 3.483, 9.96], [4.816, 6.541, 9.968], [5.752, 0.586, 7.21], [2.497, 4.071, 3.673], [7.201, 1.426, 5.395], [2.04, 0.372, 0.256], [6.691, 1.763, 9.192], [3.818, 5.656, 5.807], [9.467, 7.863, 9.906], [8.77, 3.081, 8.05], [8.133, 8.833, 1.781], [7.237, 5.479, 9.169], [9.871, 4.608, 2.891]], "Ti": [[4.972, 0.161, 2.424], [1.071, 6.463, 0.659], [6.226, 2.404, 0.538], [1.781, 8.424, 2.917], [0.245, 7.511, 8.303], [1.945, 0.841, 2.017], [2.617, 8.675, 6.241], [2.7, 5.997, 7.622], [8.264, 9.145, 10.295], [7.92, 6.227, 7.535], [5.854, 5.344, 0.421], [7.189, 2.003, 7.306], [10.11, 4.268, 6.635], [3.332, 2.334, 4.329], [4.092, 5.405, 3.692], [8.642, 9.506, 6.383], [3.027, 3.58, 1.289], [5.231, 0.347, 9.067], [2.282, 0.03, 8.891], [8.798, 4.471, 9.726], [1.16, 5.384, 3.482], [6.487, 7.914, 2.772], [2.584, 2.974, 8.282], [8.713, 5.299, 4.244], [7.466, 2.233, 3.759], [9.699, 1.609, 8.965], [5.671, 10.266, 5.44], [4.622, 4.006, 6.322]], "Zn": [[8.842, 6.788, 1.757], [3.947, 8.103, 0.428], [9.889, 2.975, 1.855], [0.127, 1.247, 4.863], [5.194, 7.204, 5.687], [5.42, 7.784, 8.583], [9.178, 9.969, 2.955]]}}, "structure_relaxed_by_dft": {"cubic_cell_side_angstrom": 10.387, "positions_angstrom": {"O": [[1.394, 2.54, 1.729], [3.25, 9.812, 2.586], [5.413, 6.817, 3.8], [9.091, 1.636, 3.086], [3.697, 1.456, 8.674], [0.384, 7.06, 2.474], [1.419, 4.256, 7.357], [3.94, 9.393, 9.244], [5.245, 0.676, 0.542], [3.814, 4.476, 8.042], [6.625, 9.203, 9.266], [6.403, 1.771, 2.346], [4.868, 3.782, 4.46], [0.669, 9.858, 2.41], [2.626, 6.608, 3.573], [2.373, 10.208, 6.939], [8.719, 0.594, 7.536], [4.433, 5.044, 1.942], [9.567, 9.959, 4.891], [3.676, 1.981, 2.264], [9.051, 7.841, 7.18], [6.828, 6.512, 1.432], [9.94, 2.833, 5.685], [1.852, 1.367, 4.111], [1.052, 1.615, 8.429], [6.296, 9.704, 3.576], [2.266, 7.815, 1.071], [8.145, 6.889, 3.686], [4.677, 1.002, 4.311], [3.667, 7.486, 7.587], [6.264, 3.498, 6.976], [7.51, 4.009, 3.801], [0.186, 5.445, 5.111], [9.117, 0.311, 10.185], [9.697, 2.899, 10.33], [1.841, 5.059, 1.514], [5.312, 8.729, 1.618], [1.354, 7.14, 6.836], [9.71, 5.587, 0.483], [6.314, 6.861, 7.132], [8.301, 5.158, 6.132], [3.365, 2.67, 6.227], [0.936, 9.083, 8.711], [4.399, 8.977, 5.593], [1.73, 8.751, 4.668], [7.071, 9.07, 5.872], [4.885, 3.5, 0.233], [9.646, 5.539, 8.27], [1.587, 6.387, 9.245], [7.384, 3.875, 0.625], [2.424, 3.469, 9.962], [4.818, 6.54, 9.974], [5.755, 0.626, 7.203], [2.502, 4.067, 3.725], [7.22, 1.452, 5.394], [2.064, 0.377, 0.27], [6.711, 1.757, 9.193], [3.859, 5.675, 5.804], [9.304, 7.877, 9.808], [8.781, 3.105, 8.064], [8.145, 8.827, 1.782], [7.249, 5.495, 9.175], [9.894, 4.601, 2.923]], "Ti": [[4.965, 0.185, 2.413], [1.117, 6.418, 0.691], [6.249, 2.405, 0.528], [1.789, 8.415, 2.909], [0.218, 7.506, 8.335], [1.948, 0.829, 2.031], [2.613, 8.657, 6.248], [2.683, 5.99, 7.657], [8.189, 9.172, 10.297], [7.935, 6.252, 7.545], [5.86, 5.344, 0.421], [7.203, 2.016, 7.293], [10.104, 4.266, 6.644], [3.339, 2.331, 4.345], [4.108, 5.41, 3.696], [8.678, 9.518, 6.381], [3.048, 3.557, 1.269], [5.232, 0.359, 9.057], [2.264, 0.014, 8.911], [8.811, 4.486, 9.73], [1.174, 5.368, 3.523], [6.484, 7.939, 2.75], [2.584, 2.954, 8.262], [8.716, 5.306, 4.26], [7.471, 2.242, 3.75], [9.691, 1.61, 8.98], [5.689, 10.279, 5.442], [4.635, 4.024, 6.324]], "Zn": [[8.847, 6.792, 1.765], [3.968, 8.13, 0.407], [9.922, 2.99, 1.861], [0.106, 1.271, 4.816], [5.217, 7.227, 5.674], [5.412, 7.773, 8.571], [9.186, 9.969, 2.945]]}}, "run_times": ["melt and quench on the learned potential PET-MAD-S 1.6 (with VASP's single points, to correct its pressure), 6 runs (98 to 101 atoms): 9,150 to 12,760 s each on 4 vCPUs (AMD EPYC).", "r²SCAN+rVV10 relaxation in VASP, 6 runs (98 to 101 atoms): 1,065 to 18,581 s each on 16 vCPUs (AMD EPYC, Intel Xeon).", "r²SCAN response to a field in VASP, 3 runs (98 atoms): 967 to 4,463 s each on 16 vCPUs (AMD EPYC, Intel Xeon).", "r²SCAN+rVV10 force constants in VASP, 3 runs (98 atoms): 1,789 to 5,749 s each on 16 vCPUs (AMD EPYC, Intel Xeon).", "r²SCAN+rVV10 elastic constants in VASP, 5 runs (98 atoms): 2,116 to 10,248 s each on 16 vCPUs (AMD EPYC, Intel Xeon).", "HSE06 levels in VASP, 3 runs (98 atoms): 304 to 361 s each on 16 vCPUs (AMD EPYC).", "r²SCAN optical spectrum in VASP, 3 runs (98 atoms): 581 to 759 s each on 16 vCPUs (AMD EPYC, Intel Xeon)."]}